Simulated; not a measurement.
{"formula": "KClO4", "space_group": "Pnma", "property": "band gap under pressure", "method": {"name": "r²SCAN, from cells of slightly less and more volume with the shape and atoms relaxed, at 0 K", "program": "dft", "known_error": "In our tests of r²SCAN on nine mostly stiff crystals without moments, the gap's dE/d ln V was on average 1.0 eV from the measured one and its dE/dP 7 meV per GPa, though a soft crystal's error per GPa can be many times that."}, "notes": ["The remaining notes are on the crystal's structure and ground state.", "The gap in r²SCAN is typically 20 to 30% too narrow, by our tests."], "caution": "The crystal's structure or ground state is in some doubt; see the notes after the results.", "values": {"gap_slope_with_pressure_meV_per_GPa": 142, "gap_slope_with_log_volume_eV": -3.07, "least_direct_gap_slope_with_log_volume_eV": -3.01, "hydrostatic_bulk_modulus_GPa": 21.6}, "measured": ["Measured: bulk modulus 19.3 GPa."], "structure": {"cell": {"a": 8.788, "b": 5.636, "c": 7.238}, "sites": [["K", "4c", 0.1807, 0.25, 0.1593], ["Cl", "4c", 0.0701, 0.25, 0.6874], ["O", "4c", 0.1951, 0.25, 0.5571], ["O", "4c", 0.4264, 0.25, 0.9084], ["O", "8d", 0.0809, 0.0406, 0.8041]], "relaxed_in": "r²SCAN", "starting_structure": "a measured one from the Crystallography Open Database"}, "ground_state": {"method": "r²SCAN", "program": "dft", "energy_above_hull_meV_per_atom": 28, "band_gap_eV": 6.76, "magnetic_order": "none"}, "notes_on_the_results": {"notes": ["With 2% less and more volume (steps of 0.02 in ln V), and the shape and atoms relaxed, the pressure changes by +0.46 and −0.41 GPa, which is a bulk modulus of 21.6 GPa. Each 1% of volume changes a by 0.33%, b by 0.34% and c by 0.33%.", "The r²SCAN gap changes by +61 meV when squeezed and by −62 meV when stretched, so dE/d ln V is −3.07 eV and dE/dP is 141.8 meV per GPa.", "The least direct gap changes by +60 meV when squeezed and by −60 meV when stretched, so its dE/d ln V is −3.01 eV and its dE/dP is 139.4 meV per GPa.", "The remaining notes are on the crystal's structure and ground state.", "Only estimates put some other structures of this formula higher, so one may still be lower. They rest partly on a stored DFT result in the DFT code's r²SCAN+rVV10, shifted by a fit to the scale of the DFT code's r²SCAN, and partly on structures that a learned potential relaxed, and DFT didn't."]}, "run_times": {"this_property": ["r²SCAN relaxation in a fixed cell, 4 runs (24 atoms, 120 k-points): from 34 s (2 steps) to 66 s (5 steps) on 4 vCPUs (Intel Xeon 6975P-C), summing to 3.7 min.", "r²SCAN relaxation in a fixed cell, 4 runs (24 atoms, 120 k-points): from 14 s (2 steps) to 20 s (5 steps) on 16 vCPUs (AMD EPYC), summing to 68 s.", "r²SCAN single point with band energies, 3 runs (24 atoms, 24 k-points): from 7 s (bands at 50 k-points) to 12 s (bands at 30 k-points) on 16 vCPUs (AMD EPYC), summing to 28 s.", "Together these used 40 vCPU-minutes."]}}